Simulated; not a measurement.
{"material": "amorphous Hf₆₇Si₂₅La₈ oxide", "family": "amorphous high-κ oxides", "design": {"base": "Hf", "second": "La", "second_percent": 8, "third": "Si", "third_percent": 25, "fourth": null, "fourth_percent": 0, "nitrogen": 0}, "nominal_atomic_percent": {"Hf": 22.64, "La": 2.7, "O": 66.22, "Si": 8.45}, "method": "One cell of this glass, which learned potentials quenched from the melt and DFT then relaxed. One cell's values scatter about the glass's. Springs kept the hot anions from pairing. So fast a quench leaves more disorder than a real glass has, and the composition may really crystallise or unmix. VASP then calculated the cells in r²SCAN+rVV10 at one k-point, without spin. A cell counts as relaxed if no force is over 0.15 eV/Å. A learned potential proposes how the ions follow a strain or a field, and directions in which it slides are pinned. That can leave one cell's modulus a fifth too high. The moduli are Voigt's averages, an upper bound. Neighbours are counted within 1.32 times the cation's usual distance to its three nearest anions, and their means are over the cations. The mean bond length averages each kind of bond's median. The formation energy is from the elements' crystals and molecules, whose runs had their own cutoff and k-meshes, with no correction. The electrons' responses are plain r²SCAN's. The spectrum is of independent electrons on a finer mesh, with the empty bands raised by HSE06's shift. Tauc's line is fitted where α is 30,000 to 200,000 per cm, and no gap is given where it ends well below the cells' lowest transitions. The index is at 633 nm, from ε∞ in a finite field, with that spectrum's dispersion.", "check_against_measurements": {"summary": "Against measurements on dense films and bulk glasses of oxides and oxynitrides, this method's mean error, and its root-mean-square error in a change, were: density 1% low and 5% (45 cases); Young's modulus 18% low and 21% (29 cases); index 1% high and 3% (34 cases); dielectric constant κ 3% low and 37% (76 cases); Tauc gap 13% low and 23% (31 cases, and 1 with no value). Over amorphous materials of all sorts, they were 1% high and 2% for 50 bond lengths, and 1% high and 13% for 53 coordination numbers. No formation energy or thermal conductivity was compared.", "properties": {"density": {"bar": "met", "least_change_taken_as_resolved": "12%"}, "Young's modulus": {"bar": "missed, with an error in a change of 21% (23% among films), against a bar of 11% and 64% for predicting no change", "least_change_taken_as_resolved": "26%"}, "refractive index": {"bar": "missed, with an error in a change of 4.1% among films, against a bar of 3.5% and 19% for predicting no change", "least_change_taken_as_resolved": "7%"}, "dielectric constant κ": {"bar": "missed, with an error in a change of 37% (45% among films), against a bar of 15% and 90% for predicting no change", "least_change_taken_as_resolved": "57%"}, "Tauc gap": {"bar": "missed, with an error in a change of 23%, against a bar of 9% and 39% for predicting no change", "least_change_taken_as_resolved": "26%"}, "mean bond length": {"bar": "missed, with an error in a change of 2.7% among films, against a bar of 2% and 22% for predicting no change", "least_change_taken_as_resolved": "4%"}, "mean coordination number": {"bar": "missed, with an error in a change of 13% (15% among films), against a bar of 10% and 69% for predicting no change", "least_change_taken_as_resolved": "17%"}}}, "atoms_in_the_cell": {"Hf": 22, "La": 4, "O": 66, "Si": 8}, "density_g_per_cm3": 7.421, "youngs_modulus_gpa": 123.677, "mean_coordination": 5.912, "mean_bond_length_angstrom": 2.092, "formation_energy_ev_per_atom": -3.55, "bulk_modulus_gpa": 110.489, "shear_modulus_gpa": 47.081, "failures": [], "structure_from_the_learned_potential": {"cubic_cell_side_angstrom": 10.964, "positions_angstrom": {"Hf": [[10.426, 2.792, 6.32], [2.746, 9.112, 1.508], [6.535, 4.558, 5.868], [8.785, 7.905, 6.995], [2.966, 4.02, 6.711], [0.407, 4.8, 0.322], [0.989, 6.636, 6.822], [3.053, 6.075, 1.845], [0.031, 8.294, 9.842], [6.395, 5.818, 8.923], [1.536, 3.907, 3.93], [8.544, 3.439, 3.343], [3.698, 3.255, 10.03], [7.505, 2.671, 9.073], [6.45, 9.068, 8.746], [4.805, 1.241, 7.34], [9.823, 0.088, 7.63], [3.246, 9.786, 5.441], [3.212, 6.613, 9.48], [6.124, 0.702, 4.219], [5.235, 3.846, 2.312], [5.97, 8.504, 3.198]], "La": [[2.456, 10.468, 9.307], [10.382, 7.274, 2.595], [10.577, 0.707, 3.412], [5.803, 0.42, 0.538]], "O": [[7.346, 4.182, 1.713], [10.049, 9.439, 6.298], [6.626, 8.493, 6.703], [1.743, 7.581, 2.499], [0.164, 10.042, 8.767], [10.395, 7.293, 8.083], [4.76, 1.657, 2.884], [7.899, 1.567, 3.659], [9.328, 5.408, 3.774], [7.731, 8.004, 2.19], [0.685, 6.558, 10.644], [3.208, 7.435, 0.277], [1.297, 10.623, 5.176], [5.586, 2.189, 9.069], [0.036, 3.71, 9.679], [1.014, 5.04, 2.287], [7.215, 6.551, 0.162], [1.509, 8.281, 5.703], [4.28, 8.012, 2.443], [8.054, 6.153, 6.124], [3.869, 0.936, 5.041], [7.008, 4.182, 7.787], [6.363, 1.085, 6.172], [0.417, 1.685, 7.992], [5.056, 7.52, 9.082], [10.213, 7.033, 5.468], [10.397, 1.275, 10.373], [2.019, 2.011, 3.218], [9.958, 0.962, 5.756], [10.575, 3.066, 4.158], [1.979, 1.966, 10.227], [3.778, 10.373, 0.277], [2.227, 5.397, 7.997], [4.798, 3.521, 6.147], [9.407, 8.177, 0.175], [5.276, 9.775, 4.673], [2.027, 5.38, 5.341], [1.949, 7.93, 8.602], [8.582, 3.827, 5.514], [6.394, 10.418, 2.552], [4.832, 2.762, 0.595], [1.526, 2.934, 5.853], [4.572, 4.947, 9.343], [5.543, 6.068, 6.937], [9.421, 0.061, 1.529], [10.611, 9.254, 3.76], [3.406, 10.678, 7.178], [9.498, 5.411, 0.916], [1.233, 9.338, 0.177], [8.323, 9.794, 8.158], [7.672, 4.435, 10.093], [9.714, 2.643, 1.646], [10.578, 4.906, 6.495], [3.287, 2.553, 8.095], [4.948, 5.549, 1.486], [7.736, 7.261, 8.654], [7.888, 1.627, 10.832], [6.476, 3.855, 3.964], [8.873, 1.964, 7.881], [3.423, 4.37, 3.144], [2.572, 4.769, 0.065], [6.909, 9.166, 10.779], [5.969, 7.011, 4.602], [2.961, 10.516, 3.071], [5.372, 10.697, 8.757], [3.997, 8.052, 6.19]], "Si": [[0.502, 2.174, 9.547], [7.959, 5.131, 0.567], [9.329, 1.377, 0.65], [3.308, 1.096, 3.508], [5.483, 7.487, 6.081], [0.328, 9.317, 5.227], [7.838, 8.064, 0.566], [9.409, 5.499, 5.43]]}}, "structure_relaxed_by_dft": {"cubic_cell_side_angstrom": 10.885, "positions_angstrom": {"Hf": [[10.363, 2.763, 6.286], [2.712, 9.068, 1.502], [6.492, 4.52, 5.814], [8.693, 7.856, 6.963], [2.966, 4.021, 6.687], [0.453, 4.755, 0.309], [0.993, 6.608, 6.774], [3.06, 6.072, 1.912], [0.033, 8.235, 9.757], [6.314, 5.785, 8.881], [1.534, 3.897, 3.912], [8.504, 3.396, 3.307], [3.69, 3.203, 9.953], [7.433, 2.662, 8.969], [6.34, 9.012, 8.688], [4.739, 1.262, 7.222], [9.734, 0.095, 7.588], [3.203, 9.694, 5.345], [3.104, 6.531, 9.47], [6.126, 0.704, 4.195], [5.214, 3.818, 2.294], [5.934, 8.424, 3.195]], "La": [[2.47, 10.384, 9.199], [10.277, 7.227, 2.612], [10.522, 0.719, 3.35], [5.772, 0.42, 0.536]], "O": [[7.314, 4.171, 1.725], [9.949, 9.375, 6.268], [6.539, 8.411, 6.657], [1.696, 7.563, 2.515], [0.176, 9.949, 8.67], [10.301, 7.224, 8.025], [4.751, 1.627, 2.836], [7.918, 1.507, 3.618], [9.218, 5.368, 3.734], [7.697, 7.936, 2.191], [0.797, 6.486, 10.46], [3.207, 7.407, 0.328], [1.271, 10.595, 5.137], [5.512, 2.197, 8.977], [0.025, 3.682, 9.59], [1.013, 5.037, 2.284], [7.145, 6.506, 0.171], [1.479, 8.252, 5.642], [4.204, 7.948, 2.518], [7.981, 6.114, 6.095], [3.877, 0.973, 5.017], [6.974, 4.179, 7.725], [6.374, 1.053, 6.157], [0.459, 1.649, 7.911], [4.972, 7.468, 9.033], [10.132, 6.994, 5.401], [10.307, 1.217, 10.228], [2.018, 2.014, 3.16], [9.879, 0.951, 5.7], [10.505, 3.056, 4.116], [1.959, 1.96, 10.197], [3.734, 10.338, 0.305], [2.156, 5.343, 7.97], [4.795, 3.415, 6.162], [9.345, 8.102, 0.159], [5.268, 9.7, 4.661], [2.045, 5.378, 5.314], [1.947, 7.89, 8.508], [8.52, 3.799, 5.481], [6.369, 10.324, 2.541], [4.857, 2.757, 0.583], [1.55, 2.93, 5.803], [4.489, 4.904, 9.245], [5.437, 5.984, 6.891], [9.354, 0.022, 1.478], [10.483, 9.226, 3.736], [3.397, 10.572, 7.079], [9.465, 5.393, 0.868], [1.212, 9.273, 0.179], [8.223, 9.746, 8.116], [7.583, 4.385, 10.029], [9.666, 2.615, 1.588], [10.517, 4.876, 6.44], [3.203, 2.512, 8.032], [4.949, 5.555, 1.516], [7.65, 7.224, 8.615], [7.825, 1.617, 10.721], [6.428, 3.714, 3.952], [8.858, 2.008, 7.809], [3.43, 4.338, 3.17], [2.59, 4.726, 0.106], [6.841, 9.107, 10.709], [5.936, 6.887, 4.563], [2.947, 10.431, 3.105], [5.25, 10.633, 8.74], [3.915, 7.941, 6.072]], "Si": [[0.507, 2.151, 9.46], [7.919, 5.1, 0.557], [9.263, 1.341, 0.602], [3.306, 1.107, 3.486], [5.41, 7.393, 6.028], [0.299, 9.292, 5.193], [7.782, 8.012, 0.564], [9.333, 5.459, 5.392]]}}, "run_times": ["melt and quench on the learned potential PET-MAD-S 1.6 (with VASP's single points, to correct its pressure), 6 runs (98 to 101 atoms): 4,155 to 7,763 s each on 4 vCPUs (AMD EPYC, Intel Xeon).", "r²SCAN+rVV10 relaxation in VASP, 6 runs (98 to 101 atoms): 459 to 1,752 s each on 16 vCPUs (AMD EPYC, Intel Xeon).", "r²SCAN response to a field in VASP, 4 runs (98 to 101 atoms): 1,023 to 2,203 s each on 16 vCPUs (AMD EPYC, Intel Xeon).", "r²SCAN+rVV10 force constants in VASP, 4 runs (98 to 101 atoms): 861 to 1,756 s each on 16 vCPUs (AMD EPYC, Intel Xeon).", "r²SCAN+rVV10 elastic constants in VASP, 5 runs (98 to 101 atoms): 1,393 to 2,506 s each on 16 vCPUs (AMD EPYC).", "HSE06 levels in VASP, 4 runs (98 to 101 atoms): 276 to 369 s each on 16 vCPUs (AMD EPYC, Intel Xeon).", "r²SCAN optical spectrum in VASP, 4 runs (98 to 101 atoms): 641 to 1,029 s each on 16 vCPUs (AMD EPYC).", "r²SCAN+rVV10 elastic constants in VASP, with no result: 1,231 s on 16 vCPUs (AMD EPYC)."]}